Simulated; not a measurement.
{"formula": "RbCdRuBr6", "space_group": "C2", "property": "magnetic ground state among collinear orders", "method": {"name": "r²SCAN+rVV10", "program": "dft", "known_error": "On insulators without a U in our tests, it told rightly whether a magnet has a net moment or is an antiferromagnet in 124 of 135, missed measured ordered moments by 0.4 μB on average, and gave an order to 9 of 22 that really have none. Its competing phases and elements may have used any of our builds. Put on one zero, their energies agreed within 0.13 meV per atom in nine of ten, but about one magnetic run in fifty ended in another state."}, "notes": ["The moments are spins alone, and a site's is that within a sphere whose radius is about 0.4 of its atom's shortest bond. That holds only a third to three quarters of a 4d or 5d ion's spin.", "Without a U, the gap in r²SCAN+rVV10 of a compound with moments on an open d shell can be several times too narrow."], "caution": "Some of these results are doubtful; see the notes after them.", "values": {"magnetic_order": "ferromagnetic", "kind_of_order_is_decided_in_this_method": false, "net_moment_μB_per_formula_unit": 1.0, "magnetisation_T": 0.04, "site_moments_μB": {"Ru": 0.77}, "list_of_orders_from_another_structure_or_filling": [{"order": "spins opposed in 2/3 of the Ru–Ru pairs at 6.84 Å and half at 7.46 Å", "energy_meV_per_magnetic_atom": -133}, {"order": "spins opposed in 2/3 of the Ru–Ru pairs at 6.84 Å and all at 7.46 Å", "energy_meV_per_magnetic_atom": -124}, {"order": "spins opposed in 2/3 of the Ru–Ru pairs at 6.84 Å and none at 7.46 Å", "energy_meV_per_magnetic_atom": -124}, {"order": "parallel spins", "energy_meV_per_magnetic_atom": 0}]}, "structure": {"cell": {"a": 15.837, "b": 11.573, "c": 7.03, "beta": 113.97}, "sites": [["Rb", "2a", 0, 0, 0], ["Rb", "2b", 0, 0.4253, 0.5], ["Cd", "4c", 0.2434, 0.7881, 0.6983], ["Ru", "4c", 0.2462, 0.1281, 0.7838], ["Br", "4c", 0.1391, 0.253, 0.8816], ["Br", "4c", 0.1399, 0.152, 0.4076], ["Br", "4c", 0.1492, 0.9594, 0.7942], ["Br", "4c", 0.1499, 0.4867, 0.2854], ["Br", "4c", 0.1499, 0.626, 0.8312], ["Br", "4c", 0.158, 0.7898, 0.27]], "relaxed_in": "r²SCAN+rVV10", "starting_structure": "a calculated one from the Alexandria database"}, "ground_state": {"method": "r²SCAN+rVV10", "program": "dft", "energy_above_hull_meV_per_atom": 60}, "notes_on_the_results": {"notes": ["Opposed spins lay about as low or lower in the rougher runs, and that order may not have been relaxed in the structure by which parallel spins then gained, so the kind of order isn't decided.", "By their coarse meshes of k-points, the list's energies can be several meV off.", "The crystal's relaxation began in space group P312 with 9 atoms in the primitive cell, and didn't keep that symmetry.", "This is the lowest state found from eight collinear starts. The list's distances and energies, per Ru, are from rougher runs with fewer k-points, on the structure to which parallel spins first relaxed. With the two compared states relaxed and with the full k-points, the best other state lies 1.0 meV per Ru higher. The list leaves out further states, from +5.8 up. In the list, the state at 0 is a metal.", "Parallel spins gain 151 meV per Ru on leaving the crystal's symmetry, under which the electrons share a degenerate level's orbitals equally. That comes from filling some of those orbitals rather than others, together with the distortion, and mostly from the filling if the atoms hardly move.", "The list is from before parallel spins gained 151 meV per Ru, so its differences hold much of that gain, and aren't couplings of the spins.", "The ground state leaves out spin–orbit coupling, which is strong on Ru, and can change or remove the moments, and with them the order and any gap."]}}